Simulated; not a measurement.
{"guest": "Cl", "face": "tetragonal MoSi₂(110)", "about": "Cl on the face and between the atoms under it. That bears on whether it gathers at the face of a growing film of MoSi2, or is buried in it. The face was cut from the crystal with a = 3.22, c = 7.87 Å, with Mo and Si outermost.", "coverage": "1 Cl atom in the cell, or 1.9 on each nm²", "method": "Plane-wave PAW DFT in VASP 6.6.1, with its usual datasets at 450 eV. rev-vdW-DF2 made the structures, from the proposals of the learned potential PET-MAD. RPBE, BEEF-vdW and r²SCAN+rVV10 are single points on those, with all lengths scaled to each one's own lattice. The face is an ideal one, in a small cell with no other defect, and energies are electronic unless they say otherwise. The slab is Mo18Si36, 11.4 Å thick with its lowest 18 atoms held, in a cell of 0.54 nm² by 24.9 Å. Its k-mesh is 3×3 for structures and 5×5 for energies, which are extrapolated from a Gaussian smearing of 0.2 eV, and have a dipole correction. The slab's runs have no spin, and each state was tested for a magnet from one start in rev-vdW-DF2. Against rev-vdW-DF2's, lengths are +0.5% in RPBE, +0.0% in BEEF-vdW, -0.5% in r²SCAN+rVV10. A depth is measured from the surface that a ball of radius 4 Å traces as it rolls over the film's nuclei. An atom is on the face where that is negative, shallow down to 2.15 Å, and deep from there to 4.3 Å.", "search": "PET-MAD relaxed 96 starts of the atom, on the face and under it, and found 3 minima that leave the other atoms on their sites. DFT relaxed the lowest few of each zone. A zone's state is the lowest that ended there. Any structure in which whole planes of the film had slid was set aside, even if lower, since these values are for the unfaulted film. PET-MAD then tried 36 bands between near minima, and 48 pushes of the atom. A top is the highest saddle that DFT converged on the lowest route that was found between two states, and was followed down on both sides. A route may begin at any site on the face whose depth is less than −0.8 Å, since moves along the face are taken to be easier. A lower state or route may exist, and a hop this near the face needn't have the bulk's barrier. Last, as a test, each buried state with a film atom over 0.6 Å off its clean site was shaken at random, by about 0.08 Å an atom, and relaxed again. One such shake can miss an unstable state.", "known_errors": ["Our check against measurements, mostly quoted ones, had only lone atoms in pure metals, with no halogen and only two on a lattice site. It added the interstitials' zero-point energies. For the deepest H's energy against the enthalpy of solution in the bulk, in 14 cases (H), rev-vdW-DF2 was off by a mean 0.11 eV (24% of their mean size), and by 21% in the changes between them, which met our mark. The first figure is 42% in RPBE, 52% in BEEF-vdW and 23% in r²SCAN+rVV10. For the face's state against the deepest, beside the enthalpy of segregation, in 15 cases (C, S, Si and H), rev-vdW-DF2 was off by a mean 0.29 eV (23% of their mean size), and by 56% in the changes between them, which missed our mark. The first figure is 25% in RPBE, 25% in BEEF-vdW and 30% in r²SCAN+rVV10. Those on a lattice site were off by 0.70 eV (50%) and 0.75 eV (79%), against measurements that we had marked beforehand as weak.", "For the barriers against measured ones, most of which are of diffusion in the bulk and were set beside the inner hop's, in 15 cases (C, H, N and O), rev-vdW-DF2 was off by a mean 0.24 eV (18% of their mean size), and by 34% in the changes between them, which missed our mark. The first figure is 17% in RPBE, 19% in BEEF-vdW and 19% in r²SCAN+rVV10.", "In random samples, the differences between a case's states and tops moved by a mean 0.01 eV (1% of their mean size) and at most 0.10 eV, in 174 cases, with two more k-points each way in rev-vdW-DF2. Lone atoms' formation energies then moved by a mean 0.01 eV (1% of their mean size) and at most 0.14 eV, in 171 cases. The Bader charges' grid wasn't tested.", "Our DFT code, a second code with its own datasets, differed on the energies between states and tops by a mean 0.02 eV (1% of their mean size) and at most 0.14 eV, in 122 cases, and in r²SCAN+rVV10 by a mean 0.02 eV (1% of their mean size) and at most 0.15 eV, in 122 cases. It didn't repeat the formation energies.", "On lattice sites, a larger slab moved those differences in rev-vdW-DF2 by a mean 0.11 eV (13% of their mean size) and at most 0.53 eV, in 18 cases, and the formation energies by a mean 0.09 eV (5% of their mean size) and at most 0.59 eV, in 20 cases.", "Between the atoms, a larger slab moved those differences in rev-vdW-DF2 by a mean 0.08 eV (4% of their mean size) and at most 0.37 eV, in 9 cases, and the formation energies by a mean 0.05 eV (4% of their mean size) and at most 0.20 eV, in 9 cases.", "With three times the starts, on the same potential, 1 of 119 states and 1 of 15 tops were new or over 0.05 eV lower."], "states": {"on the face": {"formation_energy_eV": {"from": "HCl less ½ H2, in the gas", "rev-vdW-DF2": -1.44, "RPBE": -1.01, "BEEF-vdW": -1.32, "r²SCAN+rVV10": -1.43, "range": "0.43 eV, 33% of their mean size", "signs": "agree"}, "in_rev-vdW-DF2": {"depth_Å": -2.39, "height_over_the_clean_face's_outermost_atoms_Å": 2.41, "nearest_neighbours_Å": {"Mo": [2.39]}, "bader_charge_e": -0.56, "largest_move_of_a_film_atom_Å": 0.12, "strain_energy_of_the_film_without_its_guests_on_the_structures_mesh_eV": 0.11, "wavenumbers_cm-1": "41 62 273", "it_and_its_neighbours_Å": "Cl 0.00 0.00 2.41; Mo 0.00 0.00 0.02"}}, "shallow": "No minimum was found that leaves the other atoms on their sites. DFT's starts there ended 2 with one of the film's atoms moved by over 1.5 Å. The lowest structure at that depth, with one of the film's atoms moved by over 1.5 Å, lies +4.61 eV from the state on the face, in rev-vdW-DF2 on the structures' mesh.", "deep": {"formation_energy_eV": {"from": "HCl less ½ H2, in the gas", "rev-vdW-DF2": 7.69, "RPBE": 8.5, "BEEF-vdW": 8.45, "r²SCAN+rVV10": 8.68, "range": "0.99 eV, 12% of their mean size", "signs": "agree"}, "energy_over_that_on_the_face_eV": {"rev-vdW-DF2": 9.13, "RPBE": 9.51, "BEEF-vdW": 9.76, "r²SCAN+rVV10": 10.11, "range": "0.98 eV, 10% of their mean size", "signs": "agree"}, "in_rev-vdW-DF2": {"depth_Å": 3.72, "height_over_the_clean_face's_outermost_atoms_Å": -3.38, "nearest_neighbours_Å": {"Mo": [2.2, 2.27], "Si": [2.21, 2.21]}, "bader_charge_e": -1.05, "largest_move_of_a_film_atom_Å": 1.06, "strain_energy_of_the_film_without_its_guests_on_the_structures_mesh_eV": 5.67, "wavenumbers_cm-1": "236 331 493", "it_and_its_neighbours_Å": "Cl 0.00 0.00 -3.38; Mo -0.48 -0.28 -1.25; Si 0.04 -1.68 -4.82; Si -1.43 0.88 -4.81; Mo 1.63 0.94 -4.64"}}}, "barriers": {"rates": "By transition-state theory for one atom, at kT/h over the highest in free energy of the top and the two states, with no tunnelling or count of equivalent paths. Only that atom vibrates, harmonically and as in rev-vdW-DF2, with modes under 50 cm⁻¹ raised to that. At a top it has the two modes across its own motion.", "°C": [200, 300, 400], "from the face to the deep state": {"route": "PET-MAD's route has 4 saddles, of which DFT tried the highest 2. DFT tried the tops of 2 routes.", "inward": {"barrier_eV": {"rev-vdW-DF2": 9.46, "RPBE": 9.79, "BEEF-vdW": 9.95, "r²SCAN+rVV10": 10.31, "range": "0.85 eV, 9% of their mean size"}, "rev-vdW-DF2_zero_point_change_to_the_top_eV": 0.02, "rev-vdW-DF2_prefactor_at_300_°C_per_s": "3.3e+11", "log10_rate_constant_per_s": {"rev-vdW-DF2": [-89.4, -71.8, -59.5], "RPBE": [-92.9, -74.7, -61.9], "BEEF-vdW": [-94.6, -76.1, -63.1], "r²SCAN+rVV10": [-98.5, -79.3, -65.8], "range": [9.1, 7.5, 6.3]}}, "outward": {"no_single_barrier_or_rate": "In rev-vdW-DF2 on the structures' mesh, the route passes a minimum 4.39 eV under this state, at a depth of 2.3 Å, from which it has to climb 4.75 eV. That minimum would hold the atom, and the top's height wouldn't give the time that this way takes.", "top_over_this_state_eV": {"rev-vdW-DF2": 0.33, "RPBE": 0.28, "BEEF-vdW": 0.18, "r²SCAN+rVV10": 0.2, "range": "0.15 eV, 61% of their mean size"}}, "top_in_rev-vdW-DF2": {"depth_Å": 3.88, "height_over_the_clean_face's_outermost_atoms_Å": -3.8, "nearest_neighbours_Å": {"Si": [2.17, 2.46, 2.53], "Mo": [2.29, 2.32]}, "bader_charge_e": -0.94, "largest_move_of_a_film_atom_Å": 1.29, "strain_energy_of_the_film_without_its_guests_on_the_structures_mesh_eV": 5.14, "wavenumbers_cm-1": "298 350", "it_and_its_neighbours_Å": "Cl 0.00 0.00 -3.80; Si -1.02 -1.10 -5.37; Mo -1.12 0.86 -2.00; Mo 0.88 2.03 -4.52; Si 2.35 -0.31 -4.46; Si 0.25 -1.50 -1.78"}, "minima_on_its_two_sides_in_rev-vdW-DF2": {"outer": {"is": "deep", "depth_Å": 3.98, "eV_against_the_top_on_the_structures_mesh": -0.01}, "inner": {"is": "with one of the film's atoms moved by over 1.5 Å", "depth_Å": 2.29, "eV_against_the_top_on_the_structures_mesh": -4.75}}}}, "doubts": ["Some of these results are doubtful; see the notes after them."], "notes_on_the_results": {"doubts": ["The deep state isn't the lowest that was found. A structure with one of the film's atoms moved by over 1.5 Å lies 4.39 eV lower, in rev-vdW-DF2 on the structures' mesh, and such structures weren't sought for themselves.", "The top before the deep state isn't on PET-MAD's lowest route, which gave none in DFT, so it may be too high. The search hadn't ended after 170 DFT calculations."]}, "run_times": ["rev-vdW-DF2 single points on a crystal at several volumes in VASP (3 atoms): 444 s on 16 vCPUs (AMD EPYC).", "RPBE single points on a crystal at several volumes in VASP (3 atoms): 72 s on 16 vCPUs (AMD EPYC).", "BEEF-vdW single points on a crystal at several volumes in VASP (3 atoms): 454 s on 16 vCPUs (AMD EPYC).", "r²SCAN+rVV10 single points on a crystal at several volumes in VASP (3 atoms): 568 s on 16 vCPUs (AMD EPYC).", "a search with the learned potential PET-MAD, 5 runs (54 to 55 atoms): 25 to 2,462 s each on 16 vCPUs (AMD EPYC, Intel Xeon).", "rev-vdW-DF2 relaxation of a slab in VASP, with the learned potential PET-MAD choosing the steps, 10 runs (54 to 55 atoms): 353 to 1,301 s each on 16 vCPUs (AMD EPYC, Intel Xeon).", "rev-vdW-DF2 single point on a slab in VASP, with Bader's charges by critic2, 4 runs (54 to 55 atoms): 416 to 574 s each on 16 vCPUs (AMD EPYC, Intel Xeon).", "RPBE, BEEF-vdW and r²SCAN+rVV10 single points on a slab in VASP, 4 runs (54 to 55 atoms): 1,866 to 3,011 s each on 16 vCPUs (AMD EPYC, Intel Xeon).", "rev-vdW-DF2 test for spin in VASP (54 atoms): 5,185 s on 16 vCPUs (AMD EPYC).", "rev-vdW-DF2 test for spin, force constants of a guest, and single point without it in VASP, 3 runs (55 atoms): 1,834 to 6,520 s each on 16 vCPUs (AMD EPYC).", "rev-vdW-DF2 search for a saddle in VASP, with the learned potential PET-MAD choosing the steps, 3 runs (55 atoms): 1,172 to 1,485 s each on 16 vCPUs (AMD EPYC, Intel Xeon).", "rev-vdW-DF2 relaxations from a saddle's two sides in VASP, with the learned potential PET-MAD choosing the steps, 2 runs (55 atoms): 2,740 to 3,504 s each on 16 vCPUs (AMD EPYC).", "rev-vdW-DF2 band between two minima in VASP, with the learned potential PET-MAD choosing the steps, 3 runs (55 atoms): 5,045 to 13,160 s each on 32 vCPUs (AMD EPYC, Intel Xeon).", "rev-vdW-DF2 relaxation of a molecule, and its single points in four functionals, in VASP, 2 runs (2 atoms): 132 to 182 s each on 16 vCPUs (AMD EPYC)."]}